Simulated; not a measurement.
{"material": "amorphous Ge₄₉In₁₉Te₃₂", "nominal_atomic_percent": {"Ge": 49.0, "In": 19.0, "Te": 32.0}, "how_its_cells_were_made": "A learned potential (a NEP) cooled 6 melts of about 100 atoms (starting temperature 1200 K) at 0.7 K/ps, under 0.3 GPa, and another, PET-MAD, annealed them. VASP, in r²SCAN+rVV10 without spin, then relaxed each glass's atoms and volume at 0 K. The melts were cooled under a load, which was chosen to bring six trial glasses near their measured densities. So fast a quench leaves more disorder than a real glass has, and the composition may really crystallise or unmix.", "cell": "Number 3 of 6. One cell's values scatter about the glass's.", "atoms_in_the_cell": {"Ge": 47, "In": 18, "Te": 31}, "structure": {"method": "A learned potential's quench, last relaxed in r²SCAN+rVV10 by our DFT code.", "cubic_cell_side_angstrom": 13.945, "positions_angstrom": {"Ge": [[13.3, 2.73, 1.25], [8.67, 9.29, 7.48], [9.54, 6.57, 4.53], [11.17, 8.81, 0.09], [4.18, 4.65, 4.3], [12.25, 8.25, 2.32], [13.4, 10.48, 2.29], [8.68, 0.53, 3.17], [6.56, 10.75, 3.75], [6.21, 2.25, 6.22], [0.72, 2.57, 8.8], [5.76, 12.22, 0.39], [4.01, 12.64, 12.62], [6.25, 12.81, 5.22], [13.42, 1.78, 12.8], [13.44, 12.52, 5.85], [11.27, 7.22, 10.03], [10.61, 9.87, 6.03], [3.36, 9.3, 1.05], [13.82, 11.65, 8.26], [2.83, 12.16, 3.52], [4.59, 11.05, 2.26], [10.18, 12.52, 3.4], [13.71, 0.45, 2.21], [5.4, 8.27, 13.79], [7.28, 0.18, 1.03], [0.26, 13.5, 12.07], [7.16, 10.8, 10.78], [12.09, 12.51, 1.83], [8.48, 1.44, 5.51], [11.67, 11.93, 9.58], [9.24, 10.38, 0.31], [2.1, 13.78, 1.79], [10.35, 8.84, 3.82], [9.41, 13.64, 6.99], [11.0, 12.26, 5.67], [10.62, 7.0, 12.49], [1.07, 10.2, 0.4], [1.47, 5.08, 7.94], [6.93, 10.28, 13.26], [12.39, 11.88, 11.89], [9.3, 0.29, 13.46], [0.75, 11.07, 4.25], [10.76, 12.29, 13.71], [1.82, 12.44, 13.67], [8.86, 10.51, 2.76], [13.14, 9.69, 12.77]], "In": [[5.95, 7.48, 2.47], [11.41, 4.37, 10.24], [1.65, 10.12, 10.06], [13.79, 6.69, 4.34], [9.64, 4.66, 1.32], [0.72, 6.82, 0.32], [3.91, 8.0, 11.29], [2.38, 1.27, 6.37], [4.92, 9.66, 7.42], [12.45, 6.06, 7.48], [6.36, 2.24, 11.42], [1.32, 8.87, 5.47], [7.03, 5.77, 10.84], [10.19, 3.43, 6.12], [10.19, 0.19, 9.5], [3.58, 1.78, 0.76], [3.88, 3.96, 8.52], [4.52, 5.38, 0.41]], "Te": [[4.48, 11.51, 10.31], [6.49, 8.49, 5.14], [13.7, 7.76, 11.05], [10.0, 9.91, 9.86], [11.99, 2.34, 8.1], [8.18, 6.41, 13.37], [11.99, 5.12, 13.72], [2.5, 7.97, 7.86], [1.88, 3.98, 1.28], [12.78, 9.08, 7.22], [7.66, 5.08, 3.33], [3.69, 12.34, 6.05], [13.6, 1.0, 4.79], [0.46, 3.68, 11.26], [4.58, 1.89, 4.18], [10.92, 1.84, 11.8], [6.34, 2.67, 0.6], [7.48, 11.85, 7.45], [8.37, 3.64, 9.74], [3.65, 1.2, 11.87], [11.55, 4.82, 3.93], [10.36, 1.95, 1.69], [7.84, 13.62, 11.22], [5.11, 1.31, 8.43], [4.38, 4.85, 11.3], [1.11, 13.86, 9.52], [5.83, 4.89, 6.55], [6.47, 8.25, 9.71], [1.62, 4.39, 5.37], [2.94, 7.6, 3.05], [9.32, 6.03, 7.11]]}}, "density": {"method": "The volume that VASP's r²SCAN+rVV10 gave after the learned potential's quench.", "known_error": "It was about 4% under the measured density in 32 chalcogenide glasses and films.", "g_per_cm3": 5.78}, "thermal_conductivity": {"method": "Calculated by the harmonic theory of Allen and Feldman, in r²SCAN+rVV10 without spin, by our plane-wave PAW DFT code. That relaxed the cell's atoms again at its volume, to 0.003 eV/Å, and found its force constants by perturbation theory, at 300 eV and Γ. They were interpolated to 4×4×4 wavevectors. The long-ranged forces of the Born charges are left out in this cell, where the filled and empty levels at that k-point, which may be a defect's, lie within 0.5 eV, and the levels there are smeared by 0.05 eV. A mode's diffusivity sums its couplings to the others by the heat flux, and we gave that sum's delta function a Gaussian's standard deviation of 0.36 meV, which is four spacings of the lower half of the modes. The modes have Bose–Einstein statistics, and the structure is frozen at every temperature. Anharmonicity, the long free paths of sound waves, any electrons' heat and a film's interfaces are left out.", "known_error": "It usually reads low, and it failed its check on changes. For about 35 chalcogenide glasses and films at room temperature, it gave a median of about 0.75 of the measured value, and 0.6 to 1.15 for eight in ten. Most bulk selenides read about 0.7, as did Ge₂Sb₂Te₅, the best-measured film, while one laboratory's films and two Te-rich glasses mostly read high. It followed the changes among bulk Ge–Ga–Se glasses, but among like tellurides it did worse than assuming none. Other temperatures are unchecked, and many such glasses soften or crystallise below 600 K.", "at_300_k_w_per_m_k": 0.199, "along_x_y_and_z_at_300_k_w_per_m_k": [0.22, 0.19, 0.188], "by_temperature_w_per_m_k": {"100 K": 0.18, "150 K": 0.191, "200 K": 0.196, "250 K": 0.198, "300 K": 0.199, "400 K": 0.2, "500 K": 0.201, "600 K": 0.201}}, "run_times": ["r²SCAN+rVV10 relaxation, perturbation theory and Allen–Feldman sums in our DFT code (96 atoms): 808 s on 16 vCPUs (AMD EPYC)."]}